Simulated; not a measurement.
{"formula": "Co2Rh", "space_group": "C2/m", "property": "magnetocrystalline anisotropy and orbital moments", "method": {"name": "r²SCAN with spin–orbit coupling, in the projected form, by second variation, summed by tetrahedra, without the spins' canting", "program": "dft", "known_error": "On 20 ferromagnetic metals in our tests, given their measured structures and orders, it had the measured easy direction for 16 and the anisotropy constant within a factor of two for 10, but another order can reverse its sign. r²SCAN has no unique form for spins that can tilt. On 60 random magnets with small cells, in the DFT code but with smearing, older PAW data and coarser k-meshes, the spin–orbit part in its multicollinear form, which we trust less, differed from the projected form's by a median of 21%, and had the other sign for 6."}, "notes": ["The anisotropy field is 2K/M, the magnetic hardness is √(K/μ₀M²), and the bound on the energy product is for a coercivity as large as that field.", "The anisotropy is for 0 K, and includes the dipolar energy. We haven't tested the orbital moments against measurements.", "An element's sites are numbered as they come in the structure.", "The remaining notes are on the crystal's structure and ground state.", "r²SCAN puts the magnetic metals Cr, Fe and Co too low in energy beside many of their compounds, so one that has been made can seem unstable, most of all where that element is among its competing phases.", "r²SCAN can give a metal moments that are too large, or that the real one lacks, and can choose the wrong order."], "caution": "The crystal's structure or ground state is in some doubt; see the notes after the results.", "values": {"anisotropy_constant_MJ_per_m3": 0.38, "anisotropy_energy_meV_per_magnetic_atom": 0.043, "easy_axis": "[1 0 0.73]", "hard_axis": "b", "direction_is_clear_of_the_k_point_error": true, "anisotropy_field_T": 0.61, "magnetic_hardness_parameter": 0.44, "bound_on_the_energy_product_kJ_per_m3": 463, "spin_magnetisation_T": 1.56, "orbital_moments_μB": {"spins along [1 0 0.73]": {"Co1": 0.081, "Co2": 0.075, "Rh": 0.065}, "spins along [−0.13 0 1]": {"Co1": 0.078, "Co2": 0.08, "Rh": 0.061}}}, "structure": {"cell": {"a": 9.15, "b": 2.752, "c": 6.073, "beta": 108.82}, "sites": [["Co", "4i", 0.0259, 0, 0.2495], ["Co", "4i", 0.346, 0, 0.9589], ["Rh", "4i", 0.3323, 0, 0.3851]], "relaxed_in": "r²SCAN", "starting_structure": "a calculated one from the Alexandria database"}, "ground_state": {"method": "r²SCAN", "program": "dft", "energy_above_hull_meV_per_atom": 10, "magnetic_order": "ferromagnetic"}, "notes_on_the_results": {"notes": ["Spin–orbit coupling is added to the collinear state by second variation. In r²SCAN the spin moments within atomic spheres are Co1 2.15, Co2 2.10, Rh 0.88 μB. The magnetic atoms are taken to be those of Co1 and Co2.", "The easiest direction is [1 0 0.73]. Spins along [−0.13 0 1] cost 0.043 meV per magnetic atom more, and along b, the hardest, 0.088. The barrier between the first two is K = 0.381 MJ/m³, to within about 0.027 from the k-points and how they are summed.", "In meV per magnetic atom, the energy along [−0.13 0 1] less that along [1 0 0.73] is made of +0.0395 from spin–orbit coupling in second variation with smearing, +0.0012 from removing the smearing and +0.0024 from the dipolar fields between the atoms (without a sample's shape). Half the change in each element's spin–orbit energy is Co −0.0273, Rh +0.0625. That splits what two elements cause together equally between them, and would add up to the first part if second order were exact.", "Orbital moments are means over a site's atoms, projected on orthogonalised (Löwdin) atomic orbitals, in second variation, and positive where parallel to the atom's spin.", "The dipolar part is summed over the spin density of the run without spin–orbit coupling. It leaves out each atom's field on itself, taking an atom to be all the points that lie nearest to it.", "In its projected form, r²SCAN sees the spin density only along the direction that is being tested, so a tilt of the spins away from that direction has no exchange field. Symmetry lets the spins cant when they lie along some of these directions. The projected form leaves out the energy of that canting, which can exceed the whole anisotropy, and reverse its sign.", "The finest k-mesh has 17,496 points. The directions' energies are summed on it by tetrahedra, which have no smearing but converge more slowly with the k-mesh. The density, the spin and orbital moments and the elements' shares have a Gaussian smearing of 0.1 eV. The PAW data and the cutoff, of 561 eV, are the defaults of the DFT code.", "The remaining notes are on the crystal's structure and ground state.", "The ground state leaves out spin–orbit coupling, which is strong on Rh, and can change or remove the moments, and with them the order and any gap."]}, "run_times": {"this_property": ["r²SCAN single point (6 atoms, 648 k-points, spin-polarised): 24 s on 8 vCPUs (Intel Xeon).", "NumPy and SciPy, dipolar sum over the spin density: 2 s on 8 vCPUs (Intel Xeon).", "r²SCAN single point with force-theorem magnetic anisotropy, continued from the converged state, 2 runs (6 atoms, 648 k-points, spin-polarised): 3.9 min (5,184-point k-mesh for the non-self-consistent bands) and 8.7 min (17,496-point k-mesh for the non-self-consistent bands) on 8 vCPUs (Intel Xeon).", "Together these used 1.7 vCPU-hours."]}}